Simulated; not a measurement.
{"formula": "Ge3O4", "space_group": "P4_2/mbc", "property": "point defect", "of": {"defect": "F on O's site", "site": ["O", "8g", 0.3317, 0.8317, 0.25]}, "method": {"name": "HSE06 supercell at one k-point, with the atoms held where r²SCAN left them after a search in PBEsol, and corrected for its size", "program": "VASP 6.6.1, with our DFT code for the band gap and the permittivities, and pydefect 0.10.1 for the correction"}, "notes": ["Only the nearest neighbours are listed, so longer bonds may be left out.", "The remaining notes are on the crystal's structure and ground state.", "The gap in r²SCAN is typically 20 to 30% too narrow, by our tests."], "caution": "Some of these results are doubtful; see the notes after them.", "values": {"host_band_gap_eV": 3.18, "stable_charges": [1, -1], "transition_levels": [{"charges": "+1/-1", "above_valence_band_eV": 2.03, "below_conduction_band_eV": 1.15}]}, "structure": {"cell": {"a": 8.042, "c": 5.641}, "sites": [["Ge", "4d", 0, 0.5, 0.25], ["Ge", "8h", 0.148, 0.1674, 0], ["O", "8g", 0.3317, 0.8317, 0.25], ["O", "8h", 0.1023, 0.6203, 0]], "relaxed_in": "r²SCAN", "starting_structure": "a guess, made by putting other elements into another crystal's structure, and relaxing or resizing it with learned potentials"}, "ground_state": {"method": "r²SCAN", "program": "our DFT code", "energy_above_hull_meV_per_atom": 100, "magnetic_order": "none"}, "notes_on_the_results": {"notes": ["Charges from +1 to −1 were calculated, in a supercell of 56 atoms whose images lie 9.8 Å apart. There, at one mean-value k-point, away from Γ, VASP relaxed 13 defect structures with PBEsol, and then, with r²SCAN, the best at each charge that the defect held. A relaxation stops, often at its first step in the second functional, once it is predicted to gain under 4 meV more in the first or 8 meV in the second, and that gain is counted. One that runs out of steps may have up to 50 meV left. The size correction (after Kumagai and Oba) uses a static permittivity of 12.1 to 15.7 by axis. Of two sites it is on the one that is lowest at a charge of +1, by 0.15 eV in PBEsol. Its other charges were started only there, and on another site its levels may differ.", "VASP then ran HSE06 on four of the defect's structures and on the perfect cell, with the atoms held. Those are the states that were stable in r²SCAN or might become so, and the hybrid hasn't tested any other charge. The valence-band top is the perfect cell's highest level, moved by r²SCAN's step from its k-point to the true top, and the gap of 3.2 eV is HSE06's by our DFT code.", "As the Fermi level rises through the gap, the defect's charge goes from +1 to −1. (+1/−1) lies 2.03 eV above the valence-band top and 1.15 eV below the conduction-band bottom. It takes more than one electron at once (negative U), and there the charge 0 lies 0.34 eV higher.", "Counting from the valence-band top, the study from r²SCAN's energies, in the same gap, has (+1/−1) at 1.94 eV.", "At a charge of +1, it has 3 Ge at 2.09 to 2.17 Å, where O had 3 Ge at 1.91 to 1.94 Å. At a charge of −1, it has 2 Ge at 1.93 to 2.21 Å, where O had 3 Ge at 1.91 to 1.94 Å (of which 1 Ge is now 2.79 Å away), and lies 1.3 Å off the site.", "HSE06 often makes so wide a gap too narrow, by a few tenths of an eV or, in the widest, by over 2 eV, so levels may lie further from one edge or both than is given, and one just inside the true gap may be missed.", "The remaining notes are on the crystal's structure and ground state.", "The crystal's relaxation began in space group Pbam with 28 atoms in the primitive cell, and ended within 0.03 Å of the higher symmetry of space group P4_2/mbc.", "Learned potentials relaxed some other structures of this formula and put them higher, and DFT didn't calculate them, so one may still be lower."], "on_the_method": {"known_error": "Twenty donors' levels were 0.13 eV from measured ones on average, but the eight deeper than 0.1 eV were 0.3 off and the worst 1.2."}}, "run_times": {"this_property": ["Our DFT code, r²SCAN single point (28 atoms, 24 k-points): 12 s on 4 vCPUs (Intel Xeon).", "Our DFT code, HSE06 single point with band energies (28 atoms, 36 k-points, bands at 1 k-point): 1.7 min on 16 vCPUs (Intel Xeon).", "Our DFT code, r²SCAN single point with band energies (28 atoms, 54 k-points, bands at 4 k-points): 13 s on 4 vCPUs (Intel Xeon).", "Our DFT code, r²SCAN DFPT Γ-point phonons, permittivity and Born charges with their ground state (28 atoms, 48 k-points, further k-points of its own for the field's response): 97 s on 16 vCPUs (AMD EPYC).", "pydefect, finite-size charge corrections, 18 runs: 1 to 3 s each on 4 vCPUs (AMD EPYC), summing to 34 s.", "Its runs, timed or not, include those on the perfect crystal, and the semilocal search for the defect's structures."]}}